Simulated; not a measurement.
{"formula": "MgZn4O5", "space_group": "P3m1", "property": "large polarons", "method": {"name": "r²SCAN, by Fröhlich's model and Feynman's solution of it, from the band masses, the Born charges and the vibrations at Γ", "program": "dft", "known_error": "In our tests on six simple semiconductors and halides, the electrons' coupling lay within 20% of the value that follows from measurements in five (listed by Devreese, arXiv:cond-mat/0004497) and was half of it in CuCl (whose measured phonon we took from memory), and holes, edges of d or f bands and compounds of Pb, Bi or Po weren't tested."}, "notes": ["Masses are in electron masses, at the polar phonons' energy from each band edge, and α is the Fröhlich coupling. The model leaves out short-range forces, which can trap a carrier whatever its α.", "The remaining notes are on the crystal's structure and ground state.", "The gap of an oxide of Zn, Cd, In or tetravalent Sn in r²SCAN is often half the real one."], "caution": "Some of these results are doubtful; see the notes after them.", "structure": {"cell": {"a": 3.245, "c": 25.895}, "sites": [["Mg", "1a", 0, 0, 0], ["Mg", "1a", 0, 0, 0.1993], ["Zn", "1a", 0, 0, 0.3981], ["Zn", "1a", 0, 0, 0.5985], ["Zn", "1a", 0, 0, 0.799], ["Zn", "1b", "1/3", "2/3", 0.0984], ["Zn", "1b", "1/3", "2/3", 0.2978], ["Zn", "1b", "1/3", "2/3", 0.4983], ["Zn", "1b", "1/3", "2/3", 0.6988], ["Zn", "1b", "1/3", "2/3", 0.8992], ["O", "1a", 0, 0, 0.1229], ["O", "1a", 0, 0, 0.3215], ["O", "1a", 0, 0, 0.522], ["O", "1a", 0, 0, 0.7224], ["O", "1a", 0, 0, 0.9235], ["O", "1b", "1/3", "2/3", 0.0221], ["O", "1b", "1/3", "2/3", 0.2214], ["O", "1b", "1/3", "2/3", 0.4218], ["O", "1b", "1/3", "2/3", 0.6222], ["O", "1b", "1/3", "2/3", 0.8227]], "relaxed_in": "r²SCAN", "starting_structure": "a calculated one from the Materials Project"}, "values": {"electron_frohlich_coupling": 0.956, "electron_polaron_binding_meV": 70, "electron_polaron_mass_m_e": 0.36, "hole_frohlich_coupling": null, "hole_polaron_binding_meV": null, "hole_polaron_mass_m_e": null, "mean_longitudinal_polar_phonon_meV": 72}, "ground_state": {"method": "r²SCAN", "program": "dft", "energy_above_hull_meV_per_atom": 22, "magnetic_order": "none"}, "notes_on_the_results": {"notes": ["ε∞ is 3.95 and ε₀ is 8.27, and 1/ε∞ − 1/ε₀, as a mean over directions, is 0.132. The longitudinal polar modes that screen most lie between 62 and 80 meV.", "Electrons, at Γ: the conductivity mass is 0.30, and α uses ⟨√m⟩² = 0.28. Summed over the polar modes, α is 0.96, and with a mean phonon of 72 meV the length √(ħ/2mω) is 13.8 Å. The polaron is bound by 70.1 meV, and its mass is 0.36.", "Holes, at Γ: by our interpolation, one of their bands is flat, or curves the other way, in some direction, so no mass is given, and the model isn't applied.", "Each band within 0.12 eV of an edge is calculated out to 0.4 Å⁻¹ from it, and interpolated smoothly between the calculated directions. The conductivity mass is from the carriers' mean squared speed in those bands, by Boltzmann's weights. Their kT is set to two fifths of the phonons' energy, so that a parabolic band's current would be carried at that energy.", "For the coupling and the range of masses, a band is taken as a parabola in each direction, which understates α and the polaron's mass where it flattens further out. Where it doesn't reach the phonons' energy, the parabola is fitted where it comes nearest to that, and is rough. In the coupling, a split-off band counts by its Boltzmann factor at 300 K, or is left out if it's over 0.04 eV away and flat in some direction. A polaron's mass is the conductivity mass times the factor that Feynman's whole solution gives for the ellipsoid that best fits its band.", "With so narrow a calculated gap, ε∞ and a light band's mass can be far off, and the polarons' values with them."]}, "run_times": {"this_property": ["r²SCAN DFPT Γ-point phonons, permittivity and Born charges with their ground state (20 atoms, 144 k-points, further k-points of its own for the field's response): 92 s on 16 vCPUs (AMD EPYC).", "r²SCAN single point with band energies (20 atoms, 49 k-points, bands at 56 k-points): 14 s on 16 vCPUs (AMD EPYC).", "r²SCAN single point with band energies (20 atoms, 49 k-points, bands at 169 k-points): 96 s on 4 vCPUs (Intel Xeon).", "Together these used 35 vCPU-minutes."]}}